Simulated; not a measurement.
{"material": "SrMg2", "space_group": "P6_3/mmc (194)", "method": "Plane-wave PAW DFT in our DFT code, on a perfect, fully ordered crystal, which may really be disordered, or stable only at another pressure or temperature. The main method, r²SCAN, relaxed it at 0 K within its space group, and searched its primitive cell for a lower electronic or magnetic state. Its Fermi surface is in r²SCAN, PBEsol, LAK (the meta-GGA of Lebeda, Aschebrock and Kümmel), HSE06 and r²SCAN with spin–orbit coupling, all from that structure and any moments, with no further search. Spin–orbit coupling is left out unless it's named. The interpolated bands were cut into sheets at a row of energies, for a thermal mean at 295 K, and Chambers's formula was summed over the electrons' semiclassical orbits on them, without magnetic breakdown. Except in any section on phonons, the scattering isn't calculated. Every state is assumed to have either the same mean free path λ or the same relaxation time, whose size then cancels from the weak-field Hall coefficient. In r²SCAN, PBEsol, LAK, HSE06 and r²SCAN with spin–orbit coupling the sheets are the program's coarser ones, since the run with the usual ones failed. The Hall tensors for assumed scattering in r²SCAN, PBEsol, LAK, HSE06 and r²SCAN with spin–orbit coupling, at 295 K, and any bands' parts of them, come instead from further runs, in which our own code summed the weak-field limit of Chambers's formula over the sheets' triangles, with no orbits. Those sheets were cut at the usual accuracy, though in PBEsol, LAK, HSE06 and r²SCAN with spin–orbit coupling without the program's optional refinement.", "definitions": "The Hall tensor R is that of E = (R B) × J, and is negative for electrons. Its mean is a third of its trace. The Hall density is 1/|eR|, from that mean, and counts the carriers only for a single round pocket. ρλ is the resistivity times an equal path, and its mean is that of the mean conductivity. The Hall mobility is the size of the mean R over the mean resistivity, so in an anisotropic metal it mixes directions. It's left out where the anisotropy is extreme, or puts it above the mobility for every choice of axes. The ballistic conductance is per area of the named plane. x lies along a, y in the plane of a and b, and z at right angles to both.", "tests": "Our tests, as shares of a Hall tensor's largest component (or of 0.5e-10 m³/C, if that is more), for assumed scattering: in the main method, finer meshes and sheets moved about 4,000 metals' tensors at 0 K by a median 0.3%, about one in 100 by over 10%, and the worst by 56%. Our own sum over the triangles stands in for the orbits where the usual sheets failed, where ρλ differs over tenfold between directions, or where the tensors at 0 and 295 K lie very far apart. In PBEsol, VASP with BoltzTraP2 repeated 131 cells of up to 8 atoms within a median 2.5% for equal paths and 5% for equal times, though a tenth were over about 20% off, and the worst 73%. The finer settings moved the mean transverse magnetoresistance at 100 T nm by a median 0.3% of itself and up to 20%, where it's over 0.001%. HSE06's k-mesh is twice as coarse as the others', and neither it nor the phonons' meshes were tested.", "lab_check": "Our Hall coefficients missed their lab check, which was fixed beforehand for equal paths. In 15 nonmagnetic compounds at room temperature, two of them silicides and none an aluminide, the main method's differed from the measured ones by a median 59%, with one sign wrong, and 5 of 14 elements' signs were wrong too. For equal times the compounds' differed by 57%, with no sign wrong. With the phonons' own scattering they differed by 39%, with no sign wrong, in the 14 that gave a value. Most of the measurements are of films or were read off figures, and three doubtful ones were left out. Other studies of three of our worst misses, which we looked for only afterwards, differ from those used by up to tenfold and lie nearer to ours, so these figures may overstate our errors up to twofold.", "series": ["Crystals in P6_3/mmc with 2+6 Mg and 4 X in the primitive cell: Hall coefficients"], "doubts": ["Some of these results are doubtful; see the notes after them."], "with_the_phonons'_scattering": "Its phonons weren't calculated, so its stability is unchecked too.", "Hall_coefficient_at_295_K_for_assumed_scattering_1e-10_m3_C": {"r²SCAN": {"equal_mean_free_paths": {"field along a": 10.3, "field along c": 2.41, "mean": 7.68}, "equal_relaxation_times": {"field along a": 8.72, "field along c": 3.62, "mean": 7.02}}, "PBEsol": {"equal_mean_free_paths": {"field along a": 9.58, "field along c": 3.33, "mean": 7.5}, "equal_relaxation_times": {"field along a": 9.59, "field along c": 3.47, "mean": 7.55}}, "LAK": {"equal_mean_free_paths": {"field along a": 10.7, "field along c": 2.35, "mean": 7.95}, "equal_relaxation_times": {"field along a": 8.23, "field along c": 3.5, "mean": 6.66}}, "HSE06": {"equal_mean_free_paths": {"field along a": 11.1, "field along c": 2.43, "mean": 8.19}, "equal_relaxation_times": {"field along a": 8.97, "field along c": 3.23, "mean": 7.06}}, "r²SCAN with spin–orbit coupling": {"equal_mean_free_paths": {"field along a": 10.4, "field along c": 2.52, "mean": 7.75}, "equal_relaxation_times": {"field along a": 8.65, "field along c": 3.69, "mean": 7.0}}}, "its_mean_for_equal_paths": {"sign": "All 5 methods with a value have it positive, though they share that assumption.", "range_across_methods_1e-10_m3_C": 0.69, "as_percent_of_their_mean_size": 8.8}, "from_that_mean": {"r²SCAN": {"sign": "as of holes", "Hall_density_1e22_per_cm3": 0.813, "Hall_density_per_atom": 0.255, "Hall_mobility_for_each_nm_of_path_cm2_V_s": 3.77}, "PBEsol": {"sign": "as of holes", "Hall_density_1e22_per_cm3": 0.833, "Hall_density_per_atom": 0.262, "Hall_mobility_for_each_nm_of_path_cm2_V_s": 3.81}, "LAK": {"sign": "as of holes", "Hall_density_1e22_per_cm3": 0.785, "Hall_density_per_atom": 0.247, "Hall_mobility_for_each_nm_of_path_cm2_V_s": 3.83}, "HSE06": {"sign": "as of holes", "Hall_density_1e22_per_cm3": 0.762, "Hall_density_per_atom": 0.239, "Hall_mobility_for_each_nm_of_path_cm2_V_s": 4.04}, "r²SCAN with spin–orbit coupling": {"sign": "as of holes", "Hall_density_1e22_per_cm3": 0.805, "Hall_density_per_atom": 0.253, "Hall_mobility_for_each_nm_of_path_cm2_V_s": 3.8}}, "by_band_in_r²SCAN_for_equal_paths": {"about": "The bands near the Fermi level, upwards in energy, but for those with next to no part. Two that a screw axis sticks together on a face of the zone count as one.", "bands": [{"percent_of_the_conductivity": 2.0, "part_of_the_mean_Hall_coefficient_1e-10_m3_C": 0.941}, {"percent_of_the_conductivity": 63.3, "part_of_the_mean_Hall_coefficient_1e-10_m3_C": 12.2}, {"percent_of_the_conductivity": 32.4, "part_of_the_mean_Hall_coefficient_1e-10_m3_C": -4.63}, {"percent_of_the_conductivity": 2.3, "part_of_the_mean_Hall_coefficient_1e-10_m3_C": -0.821}]}, "magnetoresistance": {"about": "The rise of the resistivity in a field, in % and to no finer than 0.001, for equal paths. It depends only on the field times the path. A mean is over fields and currents along x, y and z. These values have no lab check.", "transverse_mean": {"r²SCAN": {"100 T nm": 5.5, "1000 T nm": 110.0}, "PBEsol": {"100 T nm": 5.9, "1000 T nm": 110.0}, "LAK": {"100 T nm": 5.2, "1000 T nm": 100.0}, "HSE06": {"100 T nm": 5.6, "1000 T nm": 100.0}, "r²SCAN with spin–orbit coupling": {"100 T nm": 6.0, "1000 T nm": 120.0}}, "longitudinal_mean": {"r²SCAN": {"100 T nm": 2.3, "1000 T nm": 26.0}, "PBEsol": {"100 T nm": 2.3, "1000 T nm": 27.0}, "LAK": {"100 T nm": 2.1, "1000 T nm": 24.0}, "HSE06": {"100 T nm": 2.3, "1000 T nm": 26.0}, "r²SCAN with spin–orbit coupling": {"100 T nm": 2.3, "1000 T nm": 24.0}}, "in_r²SCAN_at_100_T_nm": {"field along x": {"current along x": 2.4, "current along y": 4.5, "current along z": 7.1}, "field along y": {"current along x": 4.5, "current along y": 2.3, "current along z": 7.1}, "field along z": {"current along x": 4.7, "current along y": 4.7, "current along z": 2.1}}}, "Fermi_surface": {"r²SCAN": {"rho_lambda_1e-16_ohm_m2": {"along a": 19.7, "along c": 21.8, "mean": 20.4}, "mean_speed_1e5_m_s": 5.34, "ballistic_conductance_1e15_S_m2": {"(0001)": 0.327, "(10-10)": 0.36, "(11-20)": 0.375, "(10-11)": 0.372}}, "PBEsol": {"rho_lambda_1e-16_ohm_m2": {"along a": 18.4, "along c": 22.8, "mean": 19.7}, "mean_speed_1e5_m_s": 5.07, "ballistic_conductance_1e15_S_m2": {"(0001)": 0.327, "(10-10)": 0.383, "(11-20)": 0.397, "(10-11)": 0.387}}, "LAK": {"rho_lambda_1e-16_ohm_m2": {"along a": 20.0, "along c": 22.4, "mean": 20.7}, "mean_speed_1e5_m_s": 5.41, "ballistic_conductance_1e15_S_m2": {"(0001)": 0.316, "(10-10)": 0.354, "(11-20)": 0.37, "(10-11)": 0.365}}, "HSE06": {"rho_lambda_1e-16_ohm_m2": {"along a": 19.6, "along c": 21.7, "mean": 20.3}, "mean_speed_1e5_m_s": 6.06, "ballistic_conductance_1e15_S_m2": {"(0001)": 0.326, "(10-10)": 0.362, "(11-20)": 0.377, "(10-11)": 0.374}}, "r²SCAN with spin–orbit coupling": {"rho_lambda_1e-16_ohm_m2": {"along a": 19.7, "along c": 21.9, "mean": 20.4}, "mean_speed_1e5_m_s": 5.32, "ballistic_conductance_1e15_S_m2": {"(0001)": 0.326, "(10-10)": 0.36, "(11-20)": 0.376, "(10-11)": 0.372}}}, "at_0_K": {"Hall_coefficient_1e-10_m3_C": {"r²SCAN": {"equal_mean_free_paths": {"field along a": 12.3, "field along c": 2.43, "mean": 9.01}, "equal_relaxation_times": {"field along a": 9.47, "field along c": 3.62, "mean": 7.52}}}, "largest_change_of_a_component_with_finer_meshes_and_sheets_in_r²SCAN": {"equal_mean_free_paths": {"1e-10_m3_C": 0.084, "percent_of_the_largest_component": 0.7}, "equal_relaxation_times": {"1e-10_m3_C": 0.076, "percent_of_the_largest_component": 0.8}}}, "copper_calculated_likewise": {"Hall_coefficient_at_295_K_1e-10_m3_C": {"with_the_phonons'_scattering": {"r²SCAN": -0.399, "PBEsol": -0.389, "RPBE": -0.477}, "equal_mean_free_paths": {"r²SCAN": -0.357, "PBEsol": -0.358, "LAK": -0.35, "HSE06": -0.375}, "equal_relaxation_times": {"r²SCAN": -0.452, "PBEsol": -0.453, "LAK": -0.444, "HSE06": -0.472}}, "transverse_magnetoresistance_at_100_T_nm_percent": {"r²SCAN": 0.027, "PBEsol": 0.027, "LAK": 0.027, "HSE06": 0.028}}, "structure_in_r²SCAN": {"conventional_cell": {"lengths_A": [6.4637, 6.4637, 10.4185], "angles_deg": [90.0, 90.0, 120.0]}, "primitive_vectors_A": [[6.4637, 0.0, 0.0], [-3.2319, 5.5977, 0.0], [0.0, 0.0, 10.4185]], "fractional_sites": [["Sr", 0.3333, 0.6667, 0.0603], ["Sr", 0.6667, 0.3333, 0.5603], ["Sr", 0.6667, 0.3333, 0.9397], ["Sr", 0.3333, 0.6667, 0.4397], ["Mg", 0.0, 0.0, 0.0], ["Mg", 0.0, 0.0, 0.5], ["Mg", 0.8341, 0.6683, 0.25], ["Mg", 0.3317, 0.1659, 0.25], ["Mg", 0.8341, 0.1659, 0.25], ["Mg", 0.1659, 0.3317, 0.75], ["Mg", 0.6683, 0.8341, 0.75], ["Mg", 0.1659, 0.8341, 0.75]]}, "notes_on_the_results": {"doubts": ["In HSE06 the program warned of a possible lower state, with a gap or unpaired spins, though true metals can get that warning too. None was searched for."]}, "run_times": ["r²SCAN relaxation of the crystal, with a search for lower electronic states, in our DFT code (12 atoms): 47 s on 32 vCPUs (AMD EPYC).", "r²SCAN Fermi sheets at 295 K, with their orbits in a magnetic field, in our DFT code, in which at least one calculation stopped for want of memory: 47 s on 16 vCPUs (Intel Xeon).", "r²SCAN Fermi sheets at 295 K, with their orbits in a magnetic field, in our DFT code (12 atoms): 49 s on 16 vCPUs (AMD EPYC).", "r²SCAN Fermi sheets at 0 K, with their orbits in a magnetic field, in our DFT code, 2 runs (12 atoms): 38 to 82 s each on 16 vCPUs (Intel Xeon).", "PBEsol Fermi sheets at 295 K, with their orbits in a magnetic field, in our DFT code, in which at least one calculation stopped for want of memory: 48 s on 16 vCPUs (Intel Xeon).", "PBEsol Fermi sheets at 295 K, with their orbits in a magnetic field, in our DFT code (12 atoms): 72 s on 16 vCPUs (AMD EPYC 9755).", "LAK Fermi sheets at 295 K, with their orbits in a magnetic field, in our DFT code, in which at least one calculation stopped for want of memory: 110 s on 16 vCPUs (Intel Xeon).", "LAK Fermi sheets at 295 K, with their orbits in a magnetic field, in our DFT code (12 atoms): 45 s on 16 vCPUs (AMD EPYC).", "HSE06 Fermi sheets at 295 K, with their orbits in a magnetic field, in our DFT code, in which at least one calculation stopped for want of memory: 175 s on 16 vCPUs (Intel Xeon).", "HSE06 Fermi sheets at 295 K, with their orbits in a magnetic field, in our DFT code (12 atoms): 75 s on 16 vCPUs (Intel Xeon).", "r²SCAN with spin–orbit coupling Fermi sheets at 295 K, with their orbits in a magnetic field, in our DFT code, in which at least one calculation stopped for want of memory: 343 s on 16 vCPUs (Intel Xeon).", "r²SCAN with spin–orbit coupling Fermi sheets at 295 K, with their orbits in a magnetic field, in our DFT code (12 atoms): 104 s on 16 vCPUs (AMD EPYC).", "r²SCAN Fermi sheets at 295 K, for the sum over their triangles, in our DFT code (12 atoms): 258 s on 16 vCPUs (Intel Xeon).", "PBEsol Fermi sheets at 295 K, for the sum over their triangles, in our DFT code (12 atoms): 32 s on 16 vCPUs (AMD EPYC).", "LAK Fermi sheets at 295 K, for the sum over their triangles, in our DFT code (12 atoms): 51 s on 16 vCPUs (AMD EPYC).", "HSE06 Fermi sheets at 295 K, for the sum over their triangles, in our DFT code (12 atoms): 100 s on 16 vCPUs (AMD EPYC).", "r²SCAN with spin–orbit coupling Fermi sheets at 295 K, for the sum over their triangles, in our DFT code, in which at least one calculation stopped for want of memory: 64 s on 16 vCPUs (AMD EPYC).", "r²SCAN with spin–orbit coupling Fermi sheets at 295 K, for the sum over their triangles, in our DFT code (12 atoms): 51 s on 32 vCPUs (AMD EPYC)."]}